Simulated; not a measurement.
{"formula": "SrBi2Ta2O9", "space_group": "Cmc2_1", "property": "phonon spectrum", "method": {"name": "harmonic phonons by finite displacements in r²SCAN", "program": "The DFT code for the forces and phonopy 4.13 for the interpolation, with our own scripts for the force constants and sums", "known_error": "In our tests of r²SCAN on insulators without moments, the highest optical frequency at Γ, without any longitudinal shift, was typically 1.3% from the measured one (91 crystals) and the entropy at 298 K 1.2% (62), with nine in ten within about 6 and 4%, but one soft polar mode was 30% too low."}, "notes": ["The force constants are from frozen waves at 6 distinct wavevectors, on a superlattice that is at least 11 Å across.", "The LO–TO splitting is from Born charges and ε∞ found by perturbation theory with r²SCAN.", "The sums over the modes are given whether or not the crystal survives to each temperature, and leave out anharmonicity and thermal expansion.", "An instability between the calculated wavevectors could be missed, as could a weak one to a uniform strain.", "The Debye temperature is that of a Debye spectrum with the same mean frequency, and can lie far from the usual one, which rests on the sound waves.", "The dispersion's lines are in the reciprocal axes of the conventional cell, and run from Γ up to the wave that doubles the primitive cell. A point with * is interpolated, which is least sure for the lowest branches, and can make a real mode imaginary. At ζ = 0 the longitudinal modes have their shift for that direction.", "Wavevectors q are in the reciprocal axes of the conventional cell.", "The vibrations are calculated without spin–orbit coupling, which can shift them with such heavy atoms."], "values": {"has_imaginary_modes": false, "highest_frequency_cm-1": 922, "optical_frequencies_at_gamma_cm-1": [37, 43, 51, 53, 68, 70, 72, 75, 77, 78, 79, 96, 105, 116, 117, 128, 132, 136, 137, 141, 145, 146, 147, 153, 159, 159, 166, 183, 188, 190, 191, 212, 213, 216, 216, 237, 239, 242, 243, 247, 249, 259, 269, 271, 286, 293, 302, 310, 314, 316, 326, 338, 353, 369, 375, 404, 424, 428, 436, 438, 446, 450, 456, 461, 462, 503, 518, 553, 572, 579, 588, 596, 622, 633, 635, 638, 643, 753, 779, 921, 922], "frequencies_at_zone_boundary_cm-1": {"q = (1, 0, 0)": [27, 27, 30, 34, 47, 59, 61, 67, 70, 70, 75, 80, 81, 82, 94, 105, 119, 121, 130, 131, 131, 137, 145, 145, 147, 148, 160, 164, 164, 173, 185, 187, 193, 204, 204, 207, 216, 222, 235, 237, 242, 247, 251, 251, 258, 268, 270, 287, 300, 308, 311, 322, 330, 339, 339, 365, 373, 404, 423, 425, 436, 436, 437, 444, 446, 456, 462, 466, 521, 550, 572, 579, 588, 593, 596, 634, 635, 636, 643, 690, 779, 779, 921, 922], "q = (0, 0, 1/2)": [40, 40, 53, 53, 75, 75, 76, 76, 89, 89, 103, 103, 114, 114, 117, 117, 130, 130, 133, 133, 147, 147, 157, 157, 169, 169, 173, 173, 179, 179, 191, 191, 203, 203, 219, 219, 220, 220, 227, 227, 233, 233, 266, 266, 285, 285, 299, 299, 312, 312, 338, 338, 360, 360, 384, 384, 389, 389, 407, 407, 427, 427, 430, 430, 458, 458, 477, 477, 496, 496, 543, 543, 612, 612, 624, 624, 650, 650, 658, 658, 865, 865, 874, 874], "q = (1/2, 1/2, 0)": [41, 46, 50, 56, 66, 69, 78, 85, 88, 91, 101, 103, 105, 113, 114, 122, 126, 127, 130, 135, 137, 144, 155, 157, 159, 165, 168, 170, 174, 182, 190, 194, 201, 206, 208, 218, 230, 235, 237, 240, 255, 255, 264, 268, 279, 281, 295, 300, 308, 313, 326, 331, 337, 364, 365, 365, 382, 384, 388, 399, 400, 408, 455, 459, 462, 476, 478, 490, 509, 515, 541, 541, 605, 614, 620, 622, 632, 632, 675, 675, 855, 863, 877, 887], "q = (1/2, 1/2, 1/2)": [45, 45, 48, 48, 68, 68, 70, 70, 80, 80, 84, 84, 101, 101, 105, 105, 119, 119, 121, 121, 134, 134, 141, 141, 147, 147, 167, 167, 189, 189, 207, 207, 220, 220, 223, 223, 228, 228, 259, 259, 283, 283, 308, 308, 322, 322, 325, 325, 328, 328, 344, 344, 355, 355, 359, 359, 379, 379, 384, 384, 432, 432, 433, 433, 484, 484, 487, 487, 505, 505, 521, 521, 554, 554, 574, 574, 652, 652, 653, 653, 872, 872, 874, 874], "q = (1, 0, 1/2)": [46, 46, 51, 51, 65, 65, 82, 82, 97, 97, 99, 99, 111, 111, 123, 123, 125, 125, 134, 134, 146, 146, 156, 156, 168, 168, 170, 170, 176, 176, 192, 192, 206, 206, 215, 215, 227, 227, 229, 229, 238, 238, 257, 257, 278, 278, 292, 292, 320, 320, 349, 349, 353, 353, 385, 385, 387, 387, 407, 407, 427, 427, 430, 430, 459, 459, 466, 466, 514, 514, 535, 535, 612, 612, 624, 624, 651, 651, 658, 658, 865, 865, 874, 874]}, "dispersion_cm-1": {"(ζ, 0, 0)": {"ζ = 0": [0, 0, 0, 37, 43, 53, 68, 68, 72, 75, 77, 78, 79, 85, 101, 105, 116, 117, 128, 132, 136, 137, 145, 146, 147, 148, 153, 159, 165, 180, 183, 188, 190, 191, 213, 215, 216, 223, 237, 239, 243, 247, 249, 253, 259, 271, 278, 286, 293, 302, 310, 314, 326, 338, 353, 361, 375, 404, 424, 425, 436, 437, 438, 446, 450, 456, 461, 462, 518, 553, 572, 579, 588, 593, 596, 633, 634, 638, 643, 690, 779, 780, 921, 922], "ζ = 1/2*": [17, 17, 24, 36, 42, 57, 66, 69, 70, 70, 77, 79, 81, 83, 96, 105, 119, 122, 124, 130, 136, 136, 145, 146, 147, 148, 157, 160, 165, 176, 184, 188, 192, 195, 209, 214, 216, 222, 236, 238, 242, 247, 250, 252, 259, 267, 275, 287, 301, 302, 311, 317, 328, 338, 346, 364, 374, 404, 423, 425, 436, 437, 437, 445, 447, 456, 462, 464, 519, 552, 572, 579, 588, 593, 596, 633, 634, 637, 643, 690, 779, 780, 921, 922], "ζ = 1": [27, 27, 30, 34, 47, 59, 61, 67, 70, 70, 75, 80, 81, 82, 94, 105, 119, 121, 130, 131, 131, 137, 145, 145, 147, 148, 160, 164, 164, 173, 185, 187, 193, 204, 204, 207, 216, 222, 235, 237, 242, 247, 251, 251, 258, 268, 270, 287, 300, 308, 311, 322, 330, 339, 339, 365, 373, 404, 423, 425, 436, 436, 437, 444, 446, 456, 462, 466, 521, 550, 572, 579, 588, 593, 596, 634, 635, 636, 643, 690, 779, 779, 921, 922]}, "(0, ζ, 0)": {"ζ = 0": [0, 0, 0, 42, 43, 51, 53, 68, 70, 72, 75, 78, 79, 80, 96, 105, 116, 119, 128, 132, 136, 137, 141, 146, 147, 147, 153, 159, 159, 166, 188, 189, 190, 211, 212, 215, 216, 236, 239, 242, 243, 247, 247, 259, 269, 271, 286, 293, 302, 310, 314, 316, 322, 333, 353, 369, 375, 404, 405, 424, 428, 437, 438, 446, 456, 461, 462, 481, 503, 519, 553, 572, 579, 588, 622, 630, 635, 638, 643, 753, 761, 779, 922, 922], "ζ = 1/2*": [41, 47, 49, 57, 66, 69, 78, 85, 87, 93, 100, 103, 105, 113, 113, 122, 126, 129, 131, 132, 137, 144, 154, 156, 159, 165, 168, 172, 174, 182, 190, 194, 201, 205, 208, 218, 230, 234, 239, 239, 255, 255, 263, 268, 276, 288, 292, 303, 304, 311, 328, 331, 337, 362, 365, 366, 382, 384, 388, 399, 401, 408, 455, 459, 463, 473, 481, 492, 504, 518, 541, 541, 605, 614, 620, 622, 632, 632, 675, 675, 855, 863, 877, 887], "ζ = 1": [27, 27, 30, 34, 47, 59, 61, 67, 70, 70, 75, 80, 81, 82, 94, 105, 119, 121, 130, 131, 131, 137, 145, 145, 147, 148, 160, 164, 164, 173, 185, 187, 193, 204, 204, 207, 216, 222, 235, 237, 242, 247, 251, 251, 258, 268, 270, 287, 300, 308, 311, 322, 330, 339, 339, 365, 373, 404, 423, 425, 436, 436, 437, 444, 446, 456, 462, 466, 521, 550, 572, 579, 588, 593, 596, 634, 635, 636, 643, 690, 779, 779, 921, 922]}, "(0, 0, ζ)": {"ζ = 0": [0, 0, 0, 37, 46, 51, 53, 70, 72, 75, 77, 77, 78, 79, 96, 105, 117, 121, 128, 132, 136, 139, 141, 145, 147, 148, 153, 159, 162, 166, 183, 190, 191, 212, 213, 214, 216, 237, 238, 242, 242, 247, 249, 259, 269, 271, 286, 292, 302, 310, 312, 316, 326, 338, 342, 369, 375, 402, 423, 428, 437, 438, 441, 446, 450, 456, 461, 463, 503, 518, 553, 572, 579, 596, 622, 633, 635, 638, 642, 745, 753, 782, 921, 922], "ζ = 1/4*": [33, 36, 44, 53, 56, 65, 66, 72, 79, 83, 89, 98, 105, 111, 112, 113, 127, 128, 130, 132, 133, 139, 139, 152, 154, 159, 161, 162, 176, 176, 177, 194, 199, 206, 211, 211, 212, 233, 233, 239, 250, 253, 253, 276, 280, 282, 295, 296, 303, 306, 317, 328, 329, 349, 361, 365, 366, 407, 425, 426, 427, 431, 437, 444, 449, 459, 460, 476, 501, 505, 550, 551, 589, 605, 628, 638, 639, 642, 650, 702, 790, 822, 910, 911], "ζ = 1/2": [40, 40, 53, 53, 75, 75, 76, 76, 89, 89, 103, 103, 114, 114, 117, 117, 130, 130, 133, 133, 147, 147, 157, 157, 169, 169, 173, 173, 179, 179, 191, 191, 203, 203, 219, 219, 220, 220, 227, 227, 233, 233, 266, 266, 285, 285, 299, 299, 312, 312, 338, 338, 360, 360, 384, 384, 389, 389, 407, 407, 427, 427, 430, 430, 458, 458, 477, 477, 496, 496, 543, 543, 612, 612, 624, 624, 650, 650, 658, 658, 865, 865, 874, 874]}}, "density_of_states": {"bin_width_cm-1": 50, "percent_of_modes": [3, 10, 14, 10, 9, 8, 8, 6, 6, 5, 4, 3, 4, 2, 0, 0, 1, 2, 1]}, "mean_frequency_cm-1": 312, "mean_frequency_by_element_cm-1": {"Sr": 144, "Bi": 99, "Ta": 183, "O": 407}, "debye_temperature_of_the_mean_frequency_K": 599, "widest_gap_cm-1": 0, "zero_point_energy_meV_per_atom": 58.1, "vibrational_free_energy_meV_per_atom": {"50 K": 58, "100 K": 55, "200 K": 42, "298 K": 21, "600 K": -80, "1000 K": -272}, "vibrational_entropy_J_per_K_mol_atoms": {"50 K": 2.5, "100 K": 7.5, "200 K": 16.8, "298 K": 24.1, "600 K": 39.5, "1000 K": 51.7}, "isochoric_heat_capacity_J_per_K_mol_atoms": {"50 K": 4.6, "100 K": 10.0, "200 K": 16.8, "298 K": 20.0, "600 K": 23.4, "1000 K": 24.4}, "isochoric_specific_heat_at_298_K_J_per_g_K": 0.278, "mean_on_site_force_constant_N_per_m": {"Sr": 124, "Bi": 186, "Ta": 500, "O": 194}, "rms_displacement_along_one_axis_at_298_K_Å": {"Sr": 0.079, "Bi": 0.091, "Ta": 0.058, "O": 0.092}, "rms_displacement_along_one_axis_at_0_K_Å": {"Sr": 0.039, "Bi": 0.033, "Ta": 0.027, "O": 0.059}, "rms_displacement_by_axis_at_298_K_Å": {"Sr": {"a": 0.082, "b": 0.075, "c": 0.08}, "Bi": {"a": 0.091, "b": 0.09, "c": 0.094}, "Ta": {"a": 0.066, "b": 0.053, "c": 0.053}, "O": {"a": 0.092, "b": 0.092, "c": 0.092}}}, "measured": ["Measured: heat capacity 286.6 J/(mol K) (298.15 K).", "Measured: heat capacity 286.6 J/(mol K), or 20.47 J/(K·mol of atoms) (298.15 K).", "Measured: standard entropy 339.2 J/(mol K) (298.15 K, low-temperature heat capacity).", "Measured: standard entropy 339.2 J/(mol K), or 24.23 J/(K·mol of atoms) (298.15 K, low-temperature heat capacity)."], "structure": {"cell": {"a": 25.135, "b": 5.552, "c": 5.558}, "sites": [["Sr", "4a", 0, 0.2479, 0], ["Bi", "8b", 0.1999, 0.2819, 0.0868], ["Ta", "8b", 0.0833, 0.2521, 0.497], ["O", "4a", 0, 0.2068, 0.4828], ["O", "8b", 0.0675, 0.491, 0.7453], ["O", "8b", 0.0836, 0.0133, 0.2252], ["O", "8b", 0.1567, 0.3169, 0.4772], ["O", "8b", 0.2502, 0.0203, 0.2955]], "relaxed_in": "r²SCAN", "starting_structure": "a measured one from the Crystallography Open Database"}, "ground_state": {"method": "r²SCAN", "program": "dft", "energy_above_hull_meV_per_atom": 0, "magnetic_order": "none"}, "notes_on_the_results": {"notes": ["The optical frequencies at Γ are without the shift of the longitudinal modes, which takes none above the highest.", "The zone's boundary is listed only where a wave doubles the cell. The softest mode there has 94% of its kinetic energy on Bi, and moves the atoms mostly along b. Bi moves furthest.", "The spectrum has no gap wider than 6 cm⁻¹.", "The remaining notes are on the crystal's structure and ground state.", "Without spin–orbit coupling, a wide gap in r²SCAN of an oxide of Bi is typically within about 10% of the measured edge of absorption."]}, "run_times": {"this_property": ["r²SCAN single point (28 atoms, 72 k-points): 86 s on 4 vCPUs (AMD EPYC).", "r²SCAN single point, 195 runs: from 13 s (28 atoms, 72 k-points) to 3.0 min (56 atoms, 36 k-points) on 16 vCPUs, summing to 2.4 h.", "r²SCAN DFPT permittivity and Born charges with their ground state (28 atoms, 48 k-points, 96-point k-mesh for the field's response in a reduced basis): 5.9 min on 16 vCPUs (AMD EPYC).", "phonopy, phonon spectrum and thermal properties from given force constants (28 atoms): 8 s on 4 vCPUs (AMD EPYC).", "phonopy, phonon density of states from given force constants (28 atoms): 4 s on 4 vCPUs (AMD EPYC).", "phonopy, phonon dispersion from given force constants (28 atoms): 3 s on 4 vCPUs (AMD EPYC).", "Together these used 40 vCPU-hours."]}}